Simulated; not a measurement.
{"formula": "Bi4As3S", "space_group": "Pm", "property": "plasma frequency and Fermi velocity", "method": {"name": "r²SCAN+rVV10", "program": "The DFT code and BoltzTraP2 26.3.1", "known_error": "In our tests on 28 metals, its plasma frequencies missed the measured ones by 13% in the median and were mostly too high, most of all in the magnets Fe and FeSn, at 1.7 and 2.6 times the measured."}, "notes": ["BoltzTraP2 interpolated the bands from 5346 irreducible k-points. The sums over the Fermi surface are at 300 K, without spin–orbit coupling. The plasma frequency is Drude's, unscreened. All electrons are taken to have one mean free path λ, which isn't calculated. Correlations that make electrons heavier are left out."], "values": {"plasma_frequency_eV": 4.54, "rms_fermi_velocity_1e5_m_per_s": 7.75, "resistivity_times_mean_free_path_1e-16_ohm_m2": 20.0, "lowest_plasma_frequency_eV": 3.33, "highest_plasma_frequency_eV": 5.88, "resistivity_times_mean_free_path_along_best_axis_1e-16_ohm_m2": 13.4, "resistivity_times_mean_free_path_along_worst_axis_1e-16_ohm_m2": 30.8}, "structure": {"cell": {"a": 7.36, "b": 4.334, "c": 7.211, "beta": 110.33}, "sites": [["Bi", "1a", 0, 0, 0], ["Bi", "1a", 0.4951, 0, 0.4957], ["Bi", "1b", 0.0046, 0.5, 0.5115], ["Bi", "1b", 0.5029, 0.5, 0.012], ["As", "1a", 0.214, 0, 0.7456], ["As", "1a", 0.7135, 0, 0.2454], ["As", "1b", 0.2118, 0.5, 0.2425], ["S", "1b", 0.6937, 0.5, 0.736]], "relaxed_in": "r²SCAN+rVV10", "starting_structure": "a calculated one from the Alexandria database"}, "ground_state": {"method": "r²SCAN+rVV10", "program": "dft", "energy_above_hull_meV_per_atom": 73, "magnetic_order": "none"}, "notes_on_the_results": {"notes": ["The plasma frequency is 5.88 eV along b, 4.02 at 9° from the normal to the ab plane and 3.33 at 9° from a, with a root mean square of 4.54.", "The resistivity times λ is 13.4 × 10⁻¹⁶ Ω m² along b, 23.6 at 3° from the normal to the ab plane and 30.8 at 3° from a, with a harmonic mean of 20.0."]}, "run_times": {"this_property": ["r²SCAN+rVV10 single point with band energies, 11 runs (8 atoms, 224 k-points): from 14 s (bands at 100 k-points) to 77 s (bands at 1,782 k-points) on 16 vCPUs (AMD EPYC), summing to 6.5 min.", "BoltzTraP2, band interpolation and Boltzmann transport, 4 runs (8 atoms, 6 bands): from 5 s (100 irreducible k-points) to 24 s (1,936 irreducible k-points) on 4 vCPUs (AMD EPYC), summing to 45 s.", "BoltzTraP2, band interpolation and Boltzmann transport (8 atoms, 6 bands, 5,346 irreducible k-points): 68 s on 32 vCPUs (Intel Xeon).", "Together these used 2.4 vCPU-hours."]}}